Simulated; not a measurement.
{"formula": "Tb6IrI10", "space_group": "P-1", "property": "electric field gradients and quadrupole couplings", "method": {"name": "r²SCAN+rVV10", "program": "our DFT code", "known_error": "In our tests on 74 crystals, none a known magnet or with a U, 83 quadrupole couplings lay typically 10% from the measured ones, but small ones can be far off, and in four salts with nearly degenerate d orbitals Fe's Mössbauer splittings were mostly 1.6 to 3 times too large."}, "notes": ["The gradients are for atoms at rest. Vzz is the tensor's principal value of largest size. A coupling is the size of eQVzz/h, for the isotope's tabulated quadrupole moment Q (Stone, IAEA, INDC(NDS)-0833, 2021). A site's number counts its element's sites in the structure's order. The gradients are calculated with harder PAW data than usual, which can change the gradients at elements other than Ir by about a tenth.", "Spin–orbit coupling is left out, which can move the gradients at and beside Ir and I. In our tests it moved some heavy elements' by next to nothing, and Bi's in Bi₂Se₃ by over half.", "The gradient at Ir is less sure than the known error says. In our repeats of gradients over 0.3 × 10²¹ V/m² that passed our other checks, our DFT code's and VASP's sizes differed by over a quarter at 17 of 48 sites of Ni and 12 of 44 of Ir, against 4% of all others.", "The gradients are those of the magnetic state, whose order, uneven filling of the orbitals or slight distortion can give a site a gradient or an asymmetry that the structure's symmetry forbids. Where it makes a site's atoms differ, the largest is given. An NQR line leaves out the hyperfine field of that order, which would split it.", "Any hyperfine field from the 4f moments of Tb is left out.", "The remaining notes are on the crystal's structure and ground state.", "Tb is calculated as trivalent, with its 4f electrons held in the core, so their moment and levels are left out. Its PAW file is pslibrary's, regenerated with an added f projector that was set by agreement with VASP.", "The ground state's values with spin–orbit coupling are our DFT code's without it, plus the changes that VASP finds in r²SCAN, since our DFT code can't add it with our PAW files that hold 4f electrons in the core.", "r²SCAN+rVV10 can choose the wrong magnetic order, or give one to a crystal that really has none."], "caution": "Some of these results are doubtful; see the notes after them.", "values": {"sites": {"Tb1": {"Vzz_1e21_V_per_m2": null}, "Tb2": {"Vzz_1e21_V_per_m2": null}, "Tb3": {"Vzz_1e21_V_per_m2": null}, "I1": {"Vzz_1e21_V_per_m2": -18.1, "asymmetry": 0.92, "isotope": "127I", "quadrupole_coupling_size_MHz": 301, "highest_NQR_line_MHz": 80.7}, "I2": {"Vzz_1e21_V_per_m2": 4.62, "asymmetry": 0.7, "isotope": "127I", "quadrupole_coupling_size_MHz": 76.8, "highest_NQR_line_MHz": 21.3}, "I3": {"Vzz_1e21_V_per_m2": -18.3, "asymmetry": 0.83, "isotope": "127I", "quadrupole_coupling_size_MHz": 304, "highest_NQR_line_MHz": 82.6}, "I4": {"Vzz_1e21_V_per_m2": -10.1, "asymmetry": 0.3, "isotope": "127I", "quadrupole_coupling_size_MHz": 168, "highest_NQR_line_MHz": 49.5}, "I5": {"Vzz_1e21_V_per_m2": 9.01, "asymmetry": 0.26, "isotope": "127I", "quadrupole_coupling_size_MHz": 150, "highest_NQR_line_MHz": 44.4}}}, "structure": {"cell": {"a": 7.619, "b": 9.602, "c": 9.537, "alpha": 107.6, "beta": 97.08, "gamma": 105.2}, "sites": [["Tb", "2i", 0.027, 0.7073, 0.9119], ["Tb", "2i", 0.1132, 0.0396, 0.7608], ["Tb", "2i", 0.3585, 0.1303, 0.1708], ["Ir", "1a", 0, 0, 0], ["I", "2i", 0.0894, 0.3721, 0.8139], ["I", "2i", 0.2075, 0.7329, 0.6412], ["I", "2i", 0.268, 0.0893, 0.4664], ["I", "2i", 0.366, 0.4635, 0.2782], ["I", "2i", 0.4529, 0.8125, 0.0947]], "relaxed_in": "r²SCAN+rVV10", "starting_structure": "a calculated one from the Materials Project"}, "ground_state": {"method": "r²SCAN+rVV10", "program": "our DFT code", "energy_above_hull_meV_per_atom": 0, "magnetic_order_without_4f_moments": "ferromagnetic", "kind_of_order_is_decided_in_this_method": false}, "notes_on_the_results": {"notes": ["In 10²¹ V/m², Vzz comes out as −12.2 (asymmetry 0.30) at Tb1, −6.8 (asymmetry 0.50) at Tb2 and −15.0 (asymmetry 0.56) at Tb3. That isn't given as a value, since the 4f electrons are frozen as a round shell, which leaves out their own gradient.", "By Löwdin's projections, Ir's d orbitals hold 7.86 electrons, and dxy + dx²−y² − (dxz + dyz)/2 − dz² is +0.02, with z along the axis of Vzz. These counts move charge from anions to cations, so they compare only between sites with like neighbours, and to about 0.03 electron. A positive imbalance makes Vzz more positive, but uneven p orbitals, which aren't counted, often outweigh it.", "Where the asymmetry is near 1, Vzz's sign and axis say little.", "The remaining notes are on the crystal's structure and ground state.", "The magnetic order is undecided, since no order with opposed spins was tried.", "The ground state's band edges weren't searched for again with spin–orbit coupling, so its gap with that may be too wide.", "In r²SCAN+rVV10, a gap as narrow as this crystal's is often half the real one, or less."]}, "run_times": {"this_property": ["Our DFT code, r²SCAN+rVV10 single point with electric field gradients (17 atoms, 80 k-points, spin-polarised, 800 eV cutoff): 6.8 min on 16 vCPUs (AMD EPYC).", "Our DFT code, r²SCAN+rVV10 single point (17 atoms, 80 k-points, spin-polarised): 2.2 min on 16 vCPUs (AMD EPYC).", "Together these used 2.4 vCPU-hours."]}}